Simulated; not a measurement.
{"formula": "CsTlI4", "space_group": "P2_1/c", "property": "relaxed structure and formation energy", "method": {"name": "r²SCAN+rVV10", "program": "dft"}, "notes": ["A learned potential took the relaxation's first steps, and DFT finished it. No distortion of lower symmetry was looked for, except any that an order of spins or orbitals brings, so the crystal may be unstable against one.", "The values with spin–orbit coupling rest on a further run, with no atom moved. All the others leave it out.", "The hull is built from a list of measured and predicted phases of these elements, in the same method. Most of those were relaxed by a learned potential and then loosely by DFT, which in a few left the potential's cell as it was.", "Without spin–orbit coupling, which lowers free atoms of Tl, Pb, Bi and Po, the cohesive energy is too high.", "A label such as I1 counts that element's sites, in the structure's order.", "The formation energy is relative to bcc Cs, hcp Tl and solid I₂.", "The gap of a halide in r²SCAN+rVV10 is typically 25 to 35% too narrow, by our tests.", "With spin–orbit coupling a gap in r²SCAN+rVV10 is usually too narrow, so it needn't be nearer the real one than the gap without."], "caution": "Some of these results are doubtful; see the notes after them.", "structure": {"cell": {"a": 7.224, "b": 18.66, "c": 8.445, "beta": 104.43}, "sites": [["Cs", "4e", 0.1898, 0.1322, 0.2902], ["Tl", "4e", 0.1876, 0.6276, 0.7965], ["I", "4e", 0.209, 0.1564, 0.7931], ["I", "4e", 0.2758, 0.5459, 0.0857], ["I", "4e", 0.2768, 0.5441, 0.5521], ["I", "4e", 0.3492, 0.7367, 0.3635]], "relaxed_in": "r²SCAN+rVV10", "before_relaxation": {"source": "a calculated one from the Materials Project", "space_group": "P2_1/c", "cell": {"a": 7.655, "b": 19.469, "c": 8.845, "beta": 105.7}, "sites": [["Cs", "4e", 0.1905, 0.1279, 0.2906], ["Tl", "4e", 0.1889, 0.6293, 0.796], ["I", "4e", 0.1894, 0.1609, 0.7962], ["I", "4e", 0.271, 0.55, 0.0779], ["I", "4e", 0.2763, 0.5488, 0.5603], ["I", "4e", 0.3692, 0.7438, 0.3682]]}}, "values": {"formation_energy_eV_per_atom": -0.854, "energy_above_hull_meV_per_atom": 24, "cohesive_energy_eV_per_atom": 2.34, "band_gap_eV": 1.39, "gap_is_direct": true, "least_direct_gap_eV": 1.39, "density_g_per_cm3": 5.09, "volume_Å3_per_atom": 45.94, "magnetic_order": "none", "formation_energy_with_spin_orbit_eV_per_atom": -0.848, "band_gap_with_spin_orbit_eV": 1.26, "least_direct_gap_with_spin_orbit_eV": 1.33, "dimensions_of_bonding": 3, "is_polar": false, "nearest_neighbours_Å": {"Tl–I": 2.79, "Cs–I": 3.95}, "neighbours": {"Cs": "11 I at 3.95 to 4.56 Å", "Tl": "4 I (2 at 2.79, 1 at 2.81 and 1 at 2.83 Å) [TlI₄ tetrahedron, angles 103 to 120°]", "I1": "1 Tl at 2.83 Å and 3 Cs (1 at 3.95, 1 at 4.24 and 1 at 4.26 Å)", "I2": "1 Tl at 2.81 Å and 3 Cs (1 at 4.07, 1 at 4.09 and 1 at 4.11 Å)", "I3": "1 Tl at 2.79 Å and 2 Cs at 3.99 and 4.19 Å", "I4": "1 Tl at 2.79 Å and 3 Cs (1 at 4.26, 1 at 4.33 and 1 at 4.56 Å)"}, "lowest_mixture_of_other_formulas": [{"formula": "CsI3", "space_group": "Pnma", "share_of_atoms": 0.667, "formation_energy_eV_per_atom": -0.954, "structure_is_from": "the Materials Project"}, {"formula": "TlI", "space_group": "Cmcm", "share_of_atoms": 0.333, "formation_energy_eV_per_atom": -0.724, "structure_is_from": "the Materials Project"}], "energy_above_that_mixture_meV_per_atom": 24}, "notes_on_the_results": {"notes": ["Another structure of this formula, one built by analogy with a form of CsTlBr₄, in space group P2_12_12_1, lies 2 meV per atom below the crystal, which counts as a tie, and has nearly the same volume.", "No moments survive from a start with parallel spins.", "The band gap is direct, at the zone-boundary point k = (0.5, 0, 0). Here k is in the reciprocal axes of the conventional cell.", "Its band edges weren't searched for again with spin–orbit coupling, so its gap with that may be too wide."], "on_the_method": {"known_error": "On compounds with a large volume per atom in our tests, it missed measured formation enthalpies by 0.06 eV per atom and volumes by 1.7% on average. Its competing phases and elements may have used any of our builds. Put on one zero, their energies agreed within 0.13 meV per atom in nine of ten, but about one magnetic run in fifty ended in another state."}}, "run_times": {"relaxation_and_ground_state": ["r²SCAN+rVV10 single point, 2 runs (24 atoms): 12 s (6 k-points) and 84 s (10 k-points, spin-polarised) on 4 vCPUs.", "r²SCAN+rVV10 relaxation (24 atoms, 10 k-points, 7 steps): 55 s on 4 vCPUs (AMD EPYC 9R45).", "r²SCAN+rVV10 relaxation (24 atoms, 40 k-points, 2 steps): 22 s on 16 vCPUs (AMD EPYC).", "r²SCAN+rVV10 single point with band energies, 2 runs (24 atoms, 10 k-points): 91 s (bands at 31 k-points) and 2.8 min (bands at 43 k-points) on 4 vCPUs.", "r²SCAN+rVV10+SOC single point with band energies (24 atoms, 6 k-points, bands at 14 k-points): 35 s on 16 vCPUs (Intel Xeon 6975P-C).", "Together these used 42 vCPU-minutes."]}}